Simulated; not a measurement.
{"material": "amorphous SiO₂/largely crystalline HfO₂ with an oxide layer of 50% Dy and 50% Pr", "family": "dipole layers between amorphous silica and largely crystalline hafnia", "design": {"dopant": "Pr", "codopant": "Dy", "share": 50}, "added_cations_1e14_per_cm2": {"Dy": 3.63, "Pr": 3.63}, "method": "Learned potentials made this structure. NEP89 quenched the two films, and PET-MAD relaxed them, and then, with every mass set to 25 u, melted the middle of the stack at 5000 K, held it at 3200 K for 4.5 ps, cooled it to 1400 K in 9 ps and then to 100 K, and relaxed it. r²SCAN in our DFT code at 500 eV (PAW, Γ point, dipole correction) then relaxed it for up to 12 steps, towards 0.12 eV/Å. Atoms tagged 0 stayed where the potentials put them, and those tagged 2 moved as one body. The undoped stacks' and crystalline oxides' values were calculated beforehand in our DFT code, with the same PAW files. A threshold shift is the vacuum step of a blank, which is the same stack with a layer of HfO₂, less this stack's. The learned potential is poor for open 4f shells, so it melted Y in place of Dy, and only the DFT relaxation tells the two apart. There Dy is trivalent, with its 4f electrons held in the core, so their levels are left out of the gap. The learned potential is poor for open 4f shells, so it melted La in place of Pr, and only the DFT relaxation tells the two apart. There Pr is trivalent, with its 4f electrons held in the core, so their levels are left out of the gap.", "check_against_measurements": "This method missed its check: for six elements, differences between mean shifts were 0.32 V off, where 0.25 was allowed and predicting no change gives 0.44. That supports a large change's direction, and not its size. The other quantities are unchecked. Measured with Dy alone, in other stacks: about −0.25 V from a 1 nm cap, of which an unknown share reached the interface (Van Elshocht et al., Journal of Vacuum Science and Technology B 27, 209, 2009). No measured shift was compared for Pr.", "limits": "There is no silicon channel, gate metal or fixed charge, and the layer was put at the interface by hand. The potentials have no explicit long-range electrostatics. PET-MAD's energies favour large dipoles more than r²SCAN's do, so it probably exaggerates differences between layers. The slab's free faces can set its gap. The melt's height is fixed by an assumed volume for each oxide, which the added thickness mostly repeats.", "note": "This is one small glass. Its step scatters from glass to glass by 0.6 to 1.2 V, depending on the layer, so only the mean of many is a prediction. A state's shares are as our DFT code divides it among the atoms, and another division would give other shares.", "caution": "Some of these results are doubtful; see the notes after them.", "zero_of_the_shifts": "The blank only adds HfO₂ to HfO₂, which should shift nothing, yet its vacuum step lies 0.26 ± 0.05 V from that of the stack with no layer, for an unknown cause. So the zero of these shifts is unsure by about that much, and those from the blank were mostly more negative than the measured ones.", "threshold_shift_of_all_cells_V": {"mean": -0.549, "standard_error": 0.068, "cells": 128, "mean_from_the_stack_with_no_layer": -0.284}, "r2SCAN": {"vacuum_step_hafnia_less_silica_eV": -1.265, "slab_gap_eV": 3.789, "highest_filled_state_shares": {"O": 0.94, "Si": 0.0, "Hf": 0.06, "Dy": 0.0, "Pr": 0.0}, "lowest_empty_state_shares": {"O": 0.45, "Si": 0.0, "Hf": 0.55, "Dy": 0.0, "Pr": 0.0}, "threshold_shift_V": -0.15, "largest_force_left_eV_per_angstrom": 0.689, "dopants": {"Dy": {"effective_coordination_number": 5.51, "oxygen_bond_angstrom": 2.289, "share_of_its_oxygens_on_Si": 0.64, "share_of_its_oxygens_on_Hf": 0.45}, "Pr": {"effective_coordination_number": 5.44, "oxygen_bond_angstrom": 2.397, "share_of_its_oxygens_on_Si": 0.56, "share_of_its_oxygens_on_Hf": 0.39}}, "Si_O_Si_bridges": 40, "oxygens_on_one_Si": 17, "O_O_bonds": 0}, "structure_from_the_learned_potentials": {"cell_angstrom": [10.5, 10.5, 29.0], "elements": "O O O O O Si Si O Si Si Si O Si Si O O O Si O Si Si O O Si Si Si O O O O O Si O O O O O O O O Si O O O Si O O O O O O O O Si O O O Si Si O Si Si Si O Si O Si O O O O O Hf O O O Hf O Hf O O O O O O O Hf O O O Hf Hf O O O O Hf O O O O O O Hf Hf O Hf O Hf O O Hf O O Hf Hf O O Hf O Hf O Hf O Hf O Hf O O Hf O Hf O O Hf O O O O O O O Hf Hf O Dy O Pr O Pr O Dy O Pr Pr Dy O O Dy O O O O O", "tags": "10101100000011110010110100110001001100111010000101011100101101001011011021122222121211221221222121211111111222211122211221121112221212122121121111111111111111111111", "positions_angstrom": [[7.929, 6.647, 13.855], [6.463, 9.793, 5.238], [6.38, 4.884, 12.373], [7.145, 3.904, 5.618], [4.296, 5.546, 11.042], [9.318, 0.768, 8.976], [5.062, 9.721, 6.076], [4.737, 3.018, 6.162], [2.286, 0.317, 6.155], [1.471, 7.931, 7.424], [6.609, 5.971, 8.511], [3.157, 4.156, 7.892], [4.641, 0.872, 12.829], [8.055, 5.5, 15.065], [1.214, 8.158, 9.006], [3.689, 9.319, 16.183], [5.326, 6.929, 8.136], [5.747, 4.28, 6.353], [5.508, 10.125, 12.212], [3.699, 2.698, 7.351], [8.164, 8.255, 13.875], [4.001, 1.253, 11.208], [3.79, 0.089, 5.519], [2.206, 8.722, 16.617], [8.681, 3.822, 6.186], [6.807, 9.943, 8.505], [9.846, 9.954, 9.749], [7.791, 8.911, 12.425], [4.597, 8.189, 5.966], [6.177, 4.528, 7.904], [0.676, 4.201, 8.53], [4.396, 2.385, 10.127], [8.748, 3.639, 7.806], [8.982, 10.395, 5.298], [9.302, 4.558, 14.596], [6.809, 6.026, 10.085], [1.889, 9.407, 6.867], [8.011, 6.479, 7.79], [9.906, 2.108, 9.713], [7.681, 0.774, 8.928], [2.146, 4.369, 9.225], [4.516, 2.015, 8.57], [2.236, 8.087, 18.118], [9.978, 0.842, 7.515], [9.97, 1.032, 5.899], [5.452, 10.163, 7.615], [8.366, 7.775, 5.475], [2.886, 3.171, 10.23], [2.732, 6.909, 7.172], [10.451, 7.824, 11.323], [0.962, 0.732, 5.291], [9.258, 0.745, 17.801], [1.568, 9.784, 11.117], [0.508, 8.908, 10.254], [9.45, 2.54, 5.539], [2.49, 1.681, 7.029], [5.722, 7.533, 11.9], [7.912, 9.303, 5.816], [6.406, 8.964, 11.558], [6.557, 9.184, 9.937], [9.066, 6.73, 6.53], [5.773, 6.01, 11.33], [4.341, 6.862, 6.827], [4.889, 5.607, 5.922], [6.467, 3.28, 12.114], [9.337, 5.275, 5.848], [9.724, 3.665, 9.097], [7.796, 2.725, 12.824], [0.046, 7.358, 6.86], [1.796, 5.44, 10.376], [9.17, 4.567, 10.264], [7.828, 9.237, 7.45], [9.55, 9.565, 22.222], [1.33, 9.985, 19.695], [3.075, 4.421, 17.508], [0.163, 0.815, 21.943], [6.881, 7.815, 23.313], [5.73, 2.565, 23.753], [4.291, 2.563, 22.233], [2.922, 9.556, 23.695], [9.422, 9.506, 20.156], [0.478, 6.065, 23.759], [4.987, 2.718, 16.348], [5.731, 6.068, 23.753], [6.694, 4.597, 15.342], [9.282, 2.672, 20.11], [6.882, 4.316, 23.319], [2.921, 6.06, 23.707], [4.33, 9.451, 19.987], [0.163, 4.313, 21.946], [9.547, 2.565, 22.225], [4.813, 7.718, 19.108], [2.885, 0.813, 21.748], [5.41, 4.313, 21.937], [2.922, 2.556, 23.712], [8.197, 4.776, 18.836], [9.549, 6.065, 22.221], [4.105, 2.484, 20.07], [0.478, 2.562, 23.762], [6.146, 0.395, 17.177], [4.823, 6.814, 17.232], [10.455, 4.801, 17.534], [9.706, 6.356, 20.013], [3.121, 4.426, 19.501], [0.624, 8.131, 19.497], [5.322, 0.537, 14.498], [10.459, 4.425, 19.369], [5.412, 7.811, 21.927], [4.293, 6.061, 22.232], [2.888, 7.801, 21.747], [8.169, 2.569, 23.691], [8.423, 6.793, 18.337], [6.865, 1.815, 19.39], [4.328, 6.031, 20.09], [1.63, 7.81, 23.332], [1.628, 4.31, 23.338], [8.138, 4.315, 21.734], [8.266, 6.365, 16.413], [4.787, 4.933, 16.503], [8.138, 0.819, 21.733], [6.879, 0.816, 23.316], [1.256, 10.048, 16.255], [2.406, 1.072, 19.73], [8.169, 9.566, 23.683], [7.064, 3.743, 19.924], [1.579, 5.65, 19.654], [8.676, 0.775, 19.573], [2.886, 4.303, 21.754], [0.479, 9.563, 23.76], [4.295, 9.561, 22.225], [3.623, 4.975, 14.915], [1.63, 0.811, 23.334], [7.323, 8.935, 15.122], [0.166, 7.816, 21.938], [10.003, 2.604, 13.889], [5.73, 9.565, 23.746], [8.17, 6.069, 23.685], [1.051, 2.951, 15.143], [8.14, 7.813, 21.731], [5.556, 4.001, 18.582], [9.911, 8.123, 17.923], [5.408, 0.815, 21.931], [5.596, 9.65, 15.851], [5.157, 1.929, 18.2], [0.324, 0.864, 13.32], [6.76, 2.326, 14.953], [3.328, 1.108, 17.954], [1.238, 8.575, 13.334], [3.092, 0.799, 13.386], [2.67, 1.494, 15.679], [5.834, 3.003, 10.616], [9.527, 10.127, 16.078], [1.346, 6.202, 13.24], [2.971, 4.728, 12.635], [1.247, 5.317, 15.809], [10.432, 5.616, 11.592], [0.707, 3.434, 12.35], [1.508, 2.909, 19.539], [1.592, 1.394, 11.688], [5.285, 2.481, 13.041], [6.783, 7.718, 18.897], [9.675, 8.64, 14.276], [1.782, 7.625, 15.517], [8.735, 1.487, 15.117]]}, "structure_after_r2SCAN": {"cell_angstrom": [10.5, 10.5, 29.0], "elements": "O O O O O Si Si O Si Si Si O Si Si O O O Si O Si Si O O Si Si Si O O O O O Si O O O O O O O O Si O O O Si O O O O O O O O Si O O O Si Si O Si Si Si O Si O Si O O O O O Hf O O O Hf O Hf O O O O O O O Hf O O O Hf Hf O O O O Hf O O O O O O Hf Hf O Hf O Hf O O Hf O O Hf Hf O O Hf O Hf O Hf O Hf O Hf O O Hf O Hf O O Hf O O O O O O O Hf Hf O Dy O Pr O Pr O Dy O Pr Pr Dy O O Dy O O O O O", "tags": "10101100000011110010110100110001001100111010000101011100101101001011011021122222121211221221222121211111111222211122211221121112221212122121121111111111111111111111", "positions_angstrom": [[8.222, 7.024, 13.585], [6.463, 9.793, 5.238], [5.973, 5.054, 12.354], [7.145, 3.904, 5.618], [4.207, 6.225, 10.932], [9.267, 0.812, 8.957], [5.062, 9.721, 6.076], [4.737, 3.018, 6.162], [2.286, 0.317, 6.155], [1.471, 7.931, 7.424], [6.609, 5.971, 8.511], [3.157, 4.156, 7.892], [4.773, 0.875, 12.822], [8.358, 5.884, 14.797], [1.212, 8.22, 8.992], [4.248, 9.701, 16.548], [5.326, 6.929, 8.136], [5.747, 4.28, 6.353], [5.766, 10.384, 12.009], [3.699, 2.698, 7.351], [8.558, 8.622, 13.698], [3.98, 1.295, 11.185], [3.79, 0.089, 5.519], [2.68, 9.211, 16.424], [8.681, 3.822, 6.186], [6.807, 9.943, 8.505], [9.722, 9.943, 9.686], [8.09, 9.277, 12.274], [4.597, 8.189, 5.966], [6.177, 4.528, 7.904], [0.676, 4.201, 8.53], [4.356, 2.418, 10.102], [8.748, 3.639, 7.806], [8.982, 10.395, 5.298], [9.612, 5.001, 14.213], [6.792, 6.061, 10.096], [1.889, 9.407, 6.867], [8.011, 6.479, 7.79], [9.859, 2.138, 9.712], [7.63, 0.821, 8.887], [2.129, 4.418, 9.202], [4.516, 2.015, 8.57], [2.585, 8.508, 17.908], [9.978, 0.842, 7.515], [9.97, 1.032, 5.899], [5.452, 10.163, 7.615], [8.366, 7.775, 5.475], [2.891, 3.25, 10.231], [2.732, 6.909, 7.172], [10.539, 7.916, 11.304], [0.962, 0.732, 5.291], [9.827, 1.397, 17.448], [1.464, 10.016, 10.978], [0.454, 9.001, 10.187], [9.45, 2.54, 5.539], [2.49, 1.681, 7.029], [6.021, 7.748, 12.012], [7.912, 9.303, 5.816], [6.654, 9.15, 11.521], [6.654, 9.137, 9.89], [9.066, 6.73, 6.53], [5.736, 6.315, 11.301], [4.341, 6.862, 6.827], [4.889, 5.607, 5.922], [6.256, 3.472, 12.082], [9.337, 5.275, 5.848], [9.718, 3.703, 9.112], [7.619, 2.982, 12.7], [0.046, 7.358, 6.86], [1.792, 5.507, 10.329], [9.235, 4.66, 10.265], [7.828, 9.237, 7.45], [9.696, 10.29, 21.746], [1.547, 10.553, 19.345], [3.36, 5.177, 17.154], [0.309, 1.54, 21.466], [7.028, 8.54, 22.837], [5.877, 3.29, 23.276], [4.437, 3.288, 21.756], [3.068, 10.281, 23.218], [9.543, 10.173, 19.685], [0.624, 6.79, 23.282], [5.083, 3.159, 15.991], [5.877, 6.793, 23.276], [7.058, 4.939, 15.128], [9.35, 3.398, 19.613], [7.029, 5.04, 22.842], [3.067, 6.785, 23.23], [4.555, 10.135, 19.553], [0.31, 5.038, 21.469], [9.694, 3.29, 21.749], [4.78, 8.503, 18.524], [3.031, 1.538, 21.271], [5.557, 5.038, 21.46], [3.068, 3.28, 23.235], [8.3, 5.618, 18.427], [9.695, 6.79, 21.745], [4.191, 3.208, 19.62], [0.625, 3.287, 23.286], [6.573, 1.065, 16.838], [5.28, 7.313, 16.66], [10.645, 5.218, 17.077], [9.798, 7.129, 19.544], [3.207, 5.161, 19.102], [0.823, 8.704, 19.151], [5.491, 0.62, 14.401], [10.534, 5.121, 18.905], [5.558, 8.536, 21.451], [4.44, 6.786, 21.756], [3.034, 8.526, 21.27], [8.316, 3.294, 23.214], [8.551, 7.63, 17.841], [7.04, 2.452, 18.991], [4.48, 6.776, 19.576], [1.777, 8.535, 22.855], [1.775, 5.035, 22.862], [8.285, 5.04, 21.257], [8.607, 6.871, 16.059], [5.136, 5.444, 16.095], [8.284, 1.544, 21.257], [7.025, 1.541, 22.839], [1.756, 10.508, 16.132], [2.429, 1.786, 19.303], [8.316, 10.291, 23.207], [7.293, 4.393, 19.451], [1.646, 6.393, 19.232], [8.851, 1.413, 19.022], [3.032, 5.028, 21.278], [0.626, 10.288, 23.283], [4.442, 10.286, 21.748], [3.93, 5.432, 14.553], [1.777, 1.536, 22.857], [7.813, 9.409, 14.947], [0.313, 8.541, 21.461], [10.396, 3.06, 13.975], [5.877, 10.29, 23.269], [8.317, 6.794, 23.209], [1.534, 3.512, 14.989], [8.287, 8.538, 21.254], [5.812, 4.546, 18.103], [10.179, 8.754, 17.467], [5.555, 1.54, 21.454], [6.168, 9.896, 15.993], [5.318, 2.509, 17.866], [0.706, 1.184, 13.678], [6.905, 2.518, 14.802], [3.461, 1.715, 17.627], [1.65, 8.723, 13.071], [3.227, 0.51, 13.285], [3.054, 1.847, 15.335], [5.699, 3.19, 10.574], [10.053, 10.68, 15.665], [1.563, 6.4, 13.134], [3.152, 4.926, 12.415], [1.696, 5.863, 15.549], [10.444, 5.734, 11.649], [0.828, 3.558, 12.229], [1.583, 3.64, 19.156], [1.713, 1.513, 11.73], [5.101, 2.604, 13.009], [6.899, 8.9, 17.86], [10.098, 8.949, 14.053], [2.38, 8.159, 15.265], [8.986, 1.998, 14.954]]}, "notes_on_the_results": {"known_limit": "Where our DFT code holds a lanthanide's 4f shell in the core, it uses pslibrary's PAW files with an added f projector. That projector was set by agreement with VASP, so a repeat in VASP isn't wholly independent. "}, "run_times": ["melt and quench of 2 cells with the learned potential PET-MAD, 64 runs (164 atoms): 3,172 to 6,674 s each on 4 vCPUs (AMD EPYC, Intel Xeon).", "r²SCAN relaxation in our DFT code, 128 runs (164 atoms): 151 to 1,107 s each on 16 vCPUs (AMD EPYC, Intel Xeon).", "HSE06 single point in our DFT code, 4 runs (164 atoms): 592 to 872 s each on 16 vCPUs (AMD EPYC, Intel Xeon)."]}